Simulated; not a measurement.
{"material": "amorphous SiO₂/largely crystalline HfO₂ with an oxide layer of 75% Gd and 25% B", "family": "dipole layers between amorphous silica and largely crystalline hafnia", "design": {"dopant": "B", "codopant": "Gd", "share": 75}, "added_cations_1e14_per_cm2": {"B": 1.81, "Gd": 5.44}, "method": "Learned potentials made this structure. NEP89 quenched the two films, and PET-MAD relaxed them, and then, with every mass set to 25 u, melted the middle of the stack at 5000 K, held it at 3200 K for 4.5 ps, cooled it to 1400 K in 9 ps and then to 100 K, and relaxed it. r²SCAN in VASP at 420 eV (PAW, Γ point, dipole correction) then relaxed it for up to 12 steps, towards 0.12 eV/Å. Atoms tagged 0 stayed where the potentials put them, and those tagged 2 moved as one body. A threshold shift is the vacuum step of a blank, which is the same stack with a layer of HfO₂, less this stack's. The learned potential is poor for open 4f shells, so it melted Y in place of Gd, and only the DFT relaxation tells the two apart. There Gd is trivalent, with its 4f electrons held in the core, so their levels are left out of the gap. Our DFT code has no PAW file of Eu, Gd or Yb with 4f in the core, so VASP calculated these cells. The undoped ones are our DFT code's.", "check_against_measurements": "This method missed its check: for six elements, differences between mean shifts were 0.32 V off, where 0.25 was allowed and predicting no change gives 0.44. That supports a large change's direction, and not its size. The other quantities are unchecked. No measured shift was compared for B. Measured with Gd alone, in other stacks: about −0.35 V from a cap of unknown dose, though +0.11 V without the gate's silicon overlayer (Caraveo-Frescas et al., Applied Physics Letters, 2012).", "limits": "There is no silicon channel, gate metal or fixed charge, and the layer was put at the interface by hand. The potentials have no explicit long-range electrostatics. PET-MAD's energies favour large dipoles more than r²SCAN's do, so it probably exaggerates differences between layers. The slab's free faces can set its gap. The melt's height is fixed by an assumed volume for each oxide, which the added thickness mostly repeats.", "note": "This is one small glass. Its step scatters from glass to glass by 0.6 to 1.2 V, depending on the layer, so only the mean of many is a prediction. A state's shares are of its weight inside VASP's PAW spheres, and another division would give other shares.", "zero_of_the_shifts": "The blank only adds HfO₂ to HfO₂, which should shift nothing, yet its vacuum step lies 0.26 ± 0.05 V from that of the stack with no layer, for an unknown cause. So the zero of these shifts is unsure by about that much, and those from the blank were mostly more negative than the measured ones.", "threshold_shift_of_all_cells_V": {"mean": -0.361, "standard_error": 0.087, "cells": 128, "mean_from_the_stack_with_no_layer": -0.096}, "r2SCAN": {"vacuum_step_hafnia_less_silica_eV": -1.759, "slab_gap_eV": 3.508, "highest_filled_state_shares": {"Si": 0.01, "O": 0.96, "Hf": 0.0, "Gd": 0.03, "B": 0.0}, "lowest_empty_state_shares": {"Si": 0.0, "O": 0.21, "Hf": 0.79, "Gd": 0.0, "B": 0.0}, "threshold_shift_V": 0.133, "largest_force_left_eV_per_angstrom": 0.075, "dopants": {"B": {"effective_coordination_number": 2.94, "oxygen_bond_angstrom": 1.37, "share_of_its_oxygens_on_Si": 0.67, "share_of_its_oxygens_on_Hf": 0.33}, "Gd": {"effective_coordination_number": 5.56, "oxygen_bond_angstrom": 2.325, "share_of_its_oxygens_on_Si": 0.71, "share_of_its_oxygens_on_Hf": 0.38}}, "Si_O_Si_bridges": 37, "oxygens_on_one_Si": 22, "O_O_bonds": 0}, "structure_from_the_learned_potentials": {"cell_angstrom": [10.5, 10.5, 29.0], "elements": "Si Si O O Si O O Si O Si Si Si O O O O Si Si O O O O Si O O O O O Si O Si O O O O O Si O Si O Si O O O O O O O O O Si O Si Si Si Si O Si O O O O O Si Si O O O O O O Si O O O O O O Hf O O O O O Hf O O Hf O Hf O O Hf O O O Hf Hf O Hf Hf O O Hf O O O O Hf Hf O Hf Hf Hf O O O O Hf O O O O O O O Hf O Hf Hf O O Hf O O O O Hf Hf Hf O Hf O O Gd O Gd B O Gd O Gd O B O O Gd O O O O Gd O O", "tags": "10011110111001011101001010100101101010011100011111101000111000010011101011221221211222222111112112122221121222212121111222111111212221212121112211111111111111111111", "positions_angstrom": [[6.914, 2.578, 14.576], [10.06, 7.42, 6.258], [2.42, 7.739, 7.397], [3.325, 8.365, 9.9], [6.799, 2.238, 11.573], [0.548, 3.537, 9.318], [1.512, 8.647, 11.991], [6.4, 3.985, 6.805], [6.299, 6.124, 16.601], [0.023, 2.288, 12.868], [3.621, 3.24, 17.077], [7.18, 6.887, 5.952], [9.618, 8.591, 7.31], [5.724, 9.873, 10.434], [2.889, 2.609, 8.321], [0.494, 9.146, 9.431], [10.274, 4.212, 10.568], [7.385, 4.634, 9.581], [6.654, 5.325, 5.862], [1.574, 2.788, 12.918], [2.307, 5.9, 5.601], [6.117, 7.909, 5.222], [4.164, 5.632, 13.123], [0.992, 3.598, 6.795], [4.203, 4.446, 9.919], [8.722, 7.001, 5.392], [8.763, 7.801, 12.059], [6.251, 1.048, 8.369], [8.091, 9.01, 7.675], [3.661, 4.162, 13.453], [3.432, 8.661, 8.247], [2.113, 0.286, 10.533], [9.818, 3.036, 11.573], [0.709, 1.144, 8.242], [2.103, 5.83, 15.632], [4.889, 4.062, 7.374], [6.606, 5.719, 15.053], [2.571, 5.163, 8.075], [4.986, 8.916, 5.847], [10.292, 0.722, 12.874], [1.398, 10.416, 9.082], [8.826, 8.877, 14.511], [0.806, 8.001, 5.354], [0.138, 6.085, 7.019], [6.625, 2.439, 6.224], [0.939, 2.067, 17.526], [7.606, 1.112, 10.723], [5.32, 1.5, 11.889], [6.773, 3.481, 10.559], [8.906, 5.002, 10.022], [2.682, 9.358, 11.117], [2.778, 10.134, 8.24], [8.896, 7.482, 13.634], [1.266, 2.675, 8.13], [3.678, 4.028, 8.441], [6.469, 0.862, 6.744], [0.598, 5.392, 11.318], [5.369, 10.289, 11.963], [7.356, 2.691, 13.0], [7.447, 4.266, 8.004], [7.717, 10.283, 6.688], [4.834, 8.659, 7.453], [3.55, 8.438, 5.16], [6.873, 0.168, 9.631], [1.484, 5.181, 6.85], [7.299, 7.582, 7.438], [9.978, 3.143, 14.193], [7.934, 9.542, 9.168], [6.274, 9.828, 13.169], [5.354, 0.035, 5.819], [3.838, 9.816, 12.187], [2.321, 7.546, 5.782], [0.045, 9.146, 18.81], [8.402, 3.228, 17.647], [3.715, 4.374, 23.789], [6.161, 7.868, 23.837], [5.652, 8.66, 16.177], [6.48, 6.117, 22.025], [7.597, 0.869, 22.304], [10.26, 3.902, 19.648], [3.76, 6.113, 21.828], [1.522, 8.688, 15.965], [5.299, 8.779, 19.14], [9.014, 9.616, 21.828], [7.598, 4.368, 22.311], [8.968, 7.869, 23.785], [3.714, 0.869, 23.78], [2.349, 7.866, 22.306], [6.156, 0.864, 23.829], [9.333, 5.91, 19.691], [7.661, 0.801, 20.223], [5.569, 1.719, 14.702], [6.57, 7.971, 17.829], [5.209, 6.129, 14.32], [8.962, 0.871, 23.781], [2.65, 9.882, 17.964], [8.864, 9.718, 19.599], [10.262, 6.116, 23.414], [2.59, 7.914, 20.094], [2.349, 4.368, 22.311], [5.014, 9.614, 23.408], [6.479, 2.619, 22.022], [1.234, 9.617, 22.026], [9.835, 2.539, 16.113], [5.098, 3.777, 16.906], [6.159, 4.364, 23.84], [8.22, 7.857, 20.16], [9.008, 2.622, 21.828], [5.011, 6.115, 23.416], [2.346, 0.868, 22.309], [3.759, 2.624, 21.83], [6.731, 4.455, 17.952], [7.6, 7.866, 22.31], [4.562, 3.184, 19.947], [1.23, 6.116, 22.019], [6.978, 4.133, 15.123], [0.781, 6.373, 18.846], [4.852, 5.059, 19.284], [8.527, 2.585, 19.654], [8.966, 4.374, 23.786], [3.762, 9.614, 21.824], [1.229, 2.617, 22.019], [2.539, 0.883, 20.255], [6.23, 5.764, 9.776], [3.244, 7.113, 17.686], [2.519, 4.456, 17.501], [1.932, 0.556, 16.368], [10.08, 1.224, 19.647], [10.261, 9.616, 23.415], [1.385, 8.15, 17.87], [0.911, 7.864, 23.836], [0.905, 0.868, 23.838], [5.011, 2.617, 23.415], [6.304, 2.793, 19.179], [0.909, 4.364, 23.836], [7.82, 4.496, 20.171], [3.718, 7.867, 23.779], [3.616, 9.591, 19.698], [10.26, 2.617, 23.413], [2.948, 5.959, 19.286], [0.422, 4.336, 16.236], [1.189, 2.415, 19.435], [6.485, 9.615, 22.017], [9.008, 6.119, 21.828], [1.19, 5.091, 13.652], [10.418, 6.919, 13.799], [10.481, 7.566, 10.85], [5.103, 5.338, 10.462], [7.787, 6.476, 14.295], [7.069, 10.068, 15.121], [4.931, 5.808, 11.719], [0.51, 9.543, 13.949], [2.517, 0.156, 14.527], [1.61, 4.901, 16.476], [8.005, 1.692, 15.414], [0.079, 0.675, 15.69], [3.537, 1.962, 13.626], [3.533, 2.353, 18.469], [2.969, 6.68, 13.389], [7.985, 6.164, 18.259], [3.028, 2.328, 15.887], [3.568, 7.536, 15.456], [2.504, 4.133, 20.191], [7.861, 9.418, 17.803]]}, "structure_after_r2SCAN": {"cell_angstrom": [10.5, 10.5, 29.0], "elements": "Si Si O O Si O O Si O Si Si Si O O O O Si Si O O O O Si O O O O O Si O Si O O O O O Si O Si O Si O O O O O O O O O Si O Si Si Si Si O Si O O O O O Si Si O O O O O O Si O O O O O O Hf O O O O O Hf O O Hf O Hf O O Hf O O O Hf Hf O Hf Hf O O Hf O O O O Hf Hf O Hf Hf Hf O O O O Hf O O O O O O O Hf O Hf Hf O O Hf O O O O Hf Hf Hf O Hf O O Gd O Gd B O Gd O Gd O B O O Gd O O O O Gd O O", "tags": "10011110111001011101001010100101101010011100011111101000111000010011101011221221211222222111112112122221121222212121111222111111212221212121112211111111111111111111", "positions_angstrom": [[7.03, 2.633, 14.562], [10.06, 7.42, 6.258], [2.42, 7.739, 7.397], [3.354, 8.376, 9.9], [6.874, 2.256, 11.559], [0.559, 3.55, 9.309], [1.541, 8.672, 11.975], [6.4, 3.985, 6.805], [6.4, 6.167, 16.588], [0.08, 2.331, 12.84], [3.758, 3.28, 17.015], [7.18, 6.887, 5.952], [9.618, 8.591, 7.31], [5.758, 9.888, 10.436], [2.889, 2.609, 8.321], [0.5, 9.162, 9.415], [10.296, 4.24, 10.55], [7.409, 4.658, 9.57], [6.654, 5.325, 5.862], [1.639, 2.806, 12.857], [2.307, 5.9, 5.601], [6.117, 7.909, 5.222], [4.238, 5.69, 13.102], [0.992, 3.598, 6.795], [4.218, 4.47, 9.909], [8.722, 7.001, 5.392], [8.729, 7.848, 12.038], [6.251, 1.048, 8.369], [8.091, 9.01, 7.675], [3.705, 4.228, 13.437], [3.432, 8.661, 8.247], [2.132, 0.3, 10.52], [9.843, 3.074, 11.563], [0.709, 1.144, 8.242], [2.218, 5.938, 15.614], [4.889, 4.062, 7.374], [6.686, 5.77, 15.036], [2.571, 5.163, 8.075], [4.986, 8.916, 5.847], [10.312, 0.771, 12.861], [1.404, 10.428, 9.078], [8.885, 8.94, 14.49], [0.806, 8.001, 5.354], [0.138, 6.085, 7.019], [6.625, 2.439, 6.224], [1.089, 2.147, 17.491], [7.66, 1.133, 10.692], [5.398, 1.513, 11.883], [6.812, 3.515, 10.569], [8.932, 5.037, 10.002], [2.713, 9.375, 11.106], [2.778, 10.134, 8.24], [8.932, 7.551, 13.606], [1.266, 2.675, 8.13], [3.678, 4.028, 8.441], [6.469, 0.862, 6.744], [0.634, 5.407, 11.3], [5.409, 10.296, 11.962], [7.454, 2.703, 12.979], [7.447, 4.266, 8.004], [7.717, 10.283, 6.688], [4.834, 8.659, 7.453], [3.55, 8.438, 5.16], [6.9, 0.182, 9.622], [1.484, 5.181, 6.85], [7.299, 7.582, 7.438], [10.067, 3.202, 14.166], [7.948, 9.545, 9.165], [6.287, 9.809, 13.176], [5.354, 0.035, 5.819], [3.863, 9.867, 12.169], [2.321, 7.546, 5.782], [0.19, 9.224, 18.782], [8.564, 3.3, 17.615], [3.914, 4.429, 23.721], [6.36, 7.924, 23.769], [5.761, 8.704, 16.183], [6.679, 6.172, 21.957], [7.796, 0.924, 22.237], [10.429, 3.966, 19.59], [3.958, 6.168, 21.761], [1.574, 8.76, 15.99], [5.444, 8.83, 19.102], [9.213, 9.671, 21.76], [7.797, 4.423, 22.243], [9.167, 7.924, 23.718], [3.913, 0.924, 23.712], [2.548, 7.921, 22.239], [6.354, 0.919, 23.762], [9.482, 5.962, 19.634], [7.838, 0.861, 20.17], [5.695, 1.757, 14.688], [6.699, 8.005, 17.798], [5.292, 6.162, 14.298], [9.161, 0.926, 23.713], [2.803, 9.928, 17.925], [9.003, 9.768, 19.543], [10.461, 6.171, 23.346], [2.754, 7.974, 20.04], [2.548, 4.423, 22.243], [5.213, 9.669, 23.34], [6.678, 2.674, 21.955], [1.433, 9.672, 21.959], [9.967, 2.613, 16.082], [5.244, 3.806, 16.858], [6.358, 4.419, 23.772], [8.384, 7.905, 20.115], [9.207, 2.677, 21.761], [5.21, 6.17, 23.348], [2.544, 0.924, 22.241], [3.958, 2.68, 21.762], [6.86, 4.504, 17.909], [7.799, 7.921, 22.242], [4.715, 3.222, 19.877], [1.429, 6.171, 21.952], [7.08, 4.19, 15.081], [0.931, 6.427, 18.816], [5.013, 5.097, 19.207], [8.701, 2.646, 19.596], [9.165, 4.429, 23.718], [3.961, 9.669, 21.756], [1.428, 2.672, 21.951], [2.715, 0.95, 20.203], [6.25, 5.784, 9.734], [3.374, 7.17, 17.648], [2.674, 4.509, 17.444], [2.038, 0.601, 16.361], [10.245, 1.293, 19.586], [10.46, 9.671, 23.348], [1.52, 8.204, 17.872], [1.11, 7.919, 23.768], [1.104, 0.924, 23.77], [5.21, 2.672, 23.347], [6.465, 2.851, 19.132], [1.108, 4.42, 23.769], [7.998, 4.547, 20.131], [3.917, 7.922, 23.711], [3.773, 9.655, 19.644], [10.459, 2.672, 23.345], [3.119, 6.015, 19.226], [0.572, 4.391, 16.169], [1.342, 2.486, 19.386], [6.684, 9.67, 21.949], [9.207, 6.174, 21.76], [1.265, 5.148, 13.622], [10.473, 7.014, 13.722], [10.47, 7.579, 10.835], [5.13, 5.364, 10.435], [7.875, 6.53, 14.306], [7.139, 10.156, 15.126], [4.996, 5.835, 11.695], [0.577, 9.578, 13.936], [2.648, 0.149, 14.551], [1.752, 4.974, 16.431], [8.133, 1.783, 15.419], [0.203, 0.759, 15.663], [3.611, 1.982, 13.568], [3.68, 2.406, 18.414], [3.061, 6.76, 13.349], [8.115, 6.206, 18.221], [3.144, 2.36, 15.844], [3.662, 7.69, 15.403], [2.692, 4.192, 20.14], [7.992, 9.447, 17.776]]}, "run_times": ["melt and quench of 2 cells with the learned potential PET-MAD, 64 runs (164 atoms): 2,567 to 9,556 s each on 4 vCPUs (AMD EPYC, Intel Xeon).", "r²SCAN relaxation in VASP, 128 runs (164 atoms): 756 to 5,720 s each on 16 vCPUs (AMD EPYC, Intel Xeon).", "HSE06 single point in VASP, 4 runs (164 atoms): 1,456 to 2,248 s each on 16 vCPUs (AMD EPYC, Intel Xeon)."]}